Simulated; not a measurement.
{"formula": "BaAl2(CO3)2(OH)4·3H2O", "space_group": "P-1", "property": "effective masses", "method": {"name": "r²SCAN+rVV10 without spin–orbit coupling or phonons, as the bare bands' conductivity masses, averaged over each edge's carriers at 300 K", "program": "The DFT code and BoltzTraP2 26.3.1", "known_error": "We have no test on bands as narrow as its holes', whose masses depend strongly on the functional, and whose real carriers often hop as small polarons, while in our tests the electrons' masses of 12 semiconductors were 8% off HSE06's."}, "notes": ["A carrier's mass is the harmonic mean over directions.", "The distance to the next band is the least at one k-point, among the states within 0.1 eV of the edge.", "A density-of-states mass gives the effective density of states at 300 K, and can lie under the conductivity mass where a band isn't parabolic.", "The remaining notes are on the crystal's structure and ground state.", "The gap in r²SCAN+rVV10 is typically 20 to 30% too narrow, by our tests."], "values": {"electron_mass_mₑ": 0.7, "electron_masses_by_direction_mₑ": {"along a": 0.55, "at 6° from the normal to the ab plane": 0.64, "at 7° from b": 1.1}, "electron_density_of_states_mass_mₑ": 0.7, "effective_density_of_conduction_states_at_300_K_per_cm3": 1.5e+19, "conduction_bottom_at": "Γ", "distance_to_the_next_conduction_band_eV": 0.54, "hole_mass_mₑ": 10, "hole_masses_by_direction_mₑ": {"at 17° from a": 5.4, "at 16° from the normal to the ab plane": 12, "at 9° from b": 35}, "hole_density_of_states_mass_mₑ": 9.2, "effective_density_of_valence_states_at_300_K_per_cm3": 7e+20, "valence_top_at": "Γ", "distance_to_the_next_valence_band_eV": 0.0}, "structure": {"cell": {"a": 5.633, "b": 9.577, "c": 10.229, "alpha": 116.02, "beta": 95.12, "gamma": 93.28}, "sites": [["Ba", "2i", 0.2238, 0.1368, 0.6712], ["Al", "1a", 0, 0, 0], ["Al", "1c", 0, 0.5, 0], ["Al", "1d", 0.5, 0, 0], ["Al", "1e", 0.5, 0.5, 0], ["H", "2i", 0.0598, 0.214, 0.4039], ["H", "2i", 0.0959, 0.5196, 0.7039], ["H", "2i", 0.1545, 0.7481, 0.499], ["H", "2i", 0.2003, 0.7848, 0.8046], ["H", "2i", 0.2367, 0.4221, 0.417], ["H", "2i", 0.236, 0.2829, 0.0009], ["H", "2i", 0.2542, 0.7061, 0.9657], ["H", "2i", 0.2959, 0.2143, 0.1708], ["H", "2i", 0.347, 0.5601, 0.6781], ["H", "2i", 0.4301, 0.3284, 0.4457], ["C", "2i", 0.28, 0.9568, 0.2281], ["C", "2i", 0.3107, 0.5982, 0.2779], ["O", "2i", 0.0417, 0.8275, 0.546], ["O", "2i", 0.0716, 0.9624, 0.1672], ["O", "2i", 0.0939, 0.5713, 0.2122], ["O", "2i", 0.1819, 0.5764, 0.6596], ["O", "2i", 0.2223, 0.8619, 0.9073], ["O", "2i", 0.2293, 0.3558, 0.9566], ["O", "2i", 0.2598, 0.6253, 0.9985], ["O", "2i", 0.2741, 0.1492, 0.0646], ["O", "2i", 0.2973, 0.9379, 0.3437], ["O", "2i", 0.3063, 0.3242, 0.3693], ["O", "2i", 0.3496, 0.6493, 0.4161], ["O", "2i", 0.4729, 0.9698, 0.1715], ["O", "2i", 0.493, 0.572, 0.2054]], "relaxed_in": "r²SCAN+rVV10", "starting_structure": "a calculated one from the Materials Project"}, "ground_state": {"method": "r²SCAN+rVV10", "program": "dft", "energy_above_hull_meV_per_atom": 0, "magnetic_order": "none"}, "run_times": {"this_property": ["r²SCAN+rVV10 single point with band energies, 5 runs (56 atoms, 24 k-points): from 19 s (bands at 58 k-points) to 72 s (bands at 320 k-points) on 16 vCPUs (AMD EPYC), summing to 3.9 min.", "BoltzTraP2, band interpolation and Boltzmann transport (56 atoms, 7 bands, 575 irreducible k-points): 6 s on 4 vCPUs (AMD EPYC).", "Together these used 62 vCPU-minutes."]}}